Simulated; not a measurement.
{"step": "Mo(PhMe)2* → Mo(cyclo[C(CH2)CHCHCHCHCH])(PhMe)* + H*", "covered_by": "O*, 16 in the cell, or 9.1 a nm²", "abbreviations": {"PhMe": "toluene, C7H8"}, "face": "Mo(110)", "about": "Part of a network of reactions for the thermal atomic layer deposition of Mo on itself. The slab was cut from the crystal at rev-vdW-DF2's lattice (a = 3.149 Å), and is 6.7 Å thick, with its lowest 50% of atoms held. In rev-vdW-DF2's tests of this slab with Cl, CO and an adatom, a finer k-mesh than the energies' moved an energy of adsorption by up to 0.03 eV (1.5%), a wider cell (where the site was the same) by 0.02 eV (0.8%), and more held layers by 0.02 eV (0.9%), where the percentages are of those energies' mean size. ", "method": "Plane-wave PAW DFT in our DFT code. rev-vdW-DF2 made the structures and vibrations, from starts that learned potentials proposed, and r²SCAN+rVV10, optB88-vdW and RPBE are single points on those structures. optB88-vdW is close kin to rev-vdW-DF2, so their agreement shows little. RPBE has no dispersion, so it binds large fragments too weakly, to the slab and to each other. A star marks what is adsorbed. Energies are electronic, with no zero-point energy unless they say so. PET-MAD ran with D3 dispersion. The slab is Mo100, with its lowest 50 atoms held, in a cell of 1.75 nm² by 27.5 Å, with a dipole correction. Its k-mesh is 2×2 shifted for structures and 3×3 for energies, which are extrapolated from a Gaussian smearing of 0.2 eV. Each energy had a search for lower electronic states. rev-vdW-DF2's also tested for a magnet, and the other methods have spin only where it found one. In a bond or a structure the slab's atoms are marked (s) and the layer's (l), and z is from the slab's highest atom under the layer alone. Atoms count as bonded within 1.22 times the sum of their covalent radii plus 0.1 Å, and hollows of different stacking aren't told apart. Wavenumbers are with the slab held still, so by the reduced mass the stretch of a bond to one of its atoms is too low, by up to about half where that atom is much the lighter. The layer is held still too, so the stretch of a heavy atom's bond to one of its light atoms can be several times too low. The layer's copies are spectators, and whatever the equation names is added to them. Every structure has that same count, which stay whole on the slab but are arranged anew, and its energy is taken against the layer alone, as its own search arranged it, which needn't be the lowest way. What is added can squeeze the spectators into the rest of a small cell, which can cost more than on a wide face at this coverage. Only a metal atom that is added, bare or in a complex, may bond to spectators, and not if one of its ligands is their like. Any other bond to one counts as another species, and so as another step. Whether such a layer would form, or last at a process's temperature, isn't tested here. Each reactant and product is at its lowest found, in a cell of its own with the whole layer. But Mo(PhMe)2* was sought by landing the free molecule, so a lower form may lie behind a barrier. A path may pass through such a form, and the values still count from the given one.", "the_layer_alone_in_rev-vdW-DF2": {"copies_by_their_bonds": {"O to 3 Mo": 15, "O to 4 Mo": 1}}, "search": "The learned potential PET-MAD began 18 scans and 40 guesses with the bonds half made, tried tops in 112 further arrangements of the spectators, and refined the lowest. DFT tried 3 of its lowest paths, and a lower one may exist. Moves between sites, of the spectators too, are taken to be faster than the step.", "known_errors": ["Against 15 barriers of small molecules on Ru, Rh, Ir and NiAl, derived from measurements (three are those of functionals that match molecular beams, one of them RPBE), the mean absolute error was 0.41 eV (46% of the mean size) in rev-vdW-DF2, 0.50 (55%) in r²SCAN+rVV10, 0.35 (39%) in optB88-vdW and 0.16 (18%) in RPBE. On average rev-vdW-DF2 put the 7 from the gas 0.56 eV (77%) too low, the 5 splittings on the surface 0.29 eV (31%) too low and the 3 recombinations 0.28 eV (22%) too high. In rev-vdW-DF2, 29 differences between them of over 0.2 eV (0.87 on average) were 58% off, and 86% had the right sign. So rev-vdW-DF2 missed our pass mark (0.2 eV and 25%, with differences under 50% off and 85% right in sign). RPBE met it. Trends between faces are barely tested. No measured case had a halogen, a precursor or a large ligand, or was on Mo or a silicide.", "In all 26 whole reactions that were checked against tabulated enthalpies (of metal halides, carbonyls and RuO₄), all four methods put the way from the gaseous precursor to the film too far uphill, by a mean 1.6 to 1.9 eV a molecule (47% to 57% of the mean size). Their spread doesn't show this error, and how it's shared among the steps is unknown.", "That check is of clean faces. Among spectators only two values were checked, water's binding among O on Ru and CO's barrier to burning among O on Rh (with 0.44 of a layer, against the measured 0.5), and the mean absolute error was 0.18 eV (20% of the mean size) in rev-vdW-DF2, 0.33 (37%) in r²SCAN+rVV10, 0.18 (21%) in optB88-vdW and 0.27 (30%) in RPBE. These are too few for a pass.", "A lower arrangement may exist. A fragment that is no step's reactant has seldom had such a start.", "Of 161 random states and tops on covered faces, a search twice as long from another seed found one lower by over 0.1 eV for 29 (18%), by 1.12 eV at most, and only a higher one for 25. It found one for 1 of the 2 that had none.", "In 14 random cases with no spin in the narrower cells, VASP's r²SCAN+rVV10 gave the saddles' heights over their two ends within 0.008 eV of this program's on average (1.0% of their mean size), and 0.04 eV at worst."], "outcome": "The top is a saddle that was converged on DFT's forces, with a negative curvature along its mode. DFT relaxations from its two sides gave the structures before and after it. Those could stop at 0.05 eV/Å, so either may be a shelf and no true minimum.", "top_above_the_reactants_eV": {"covered": {"rev-vdW-DF2": 1.14, "r²SCAN+rVV10": 1.23, "optB88-vdW": 1.54, "RPBE": 2.49, "range": "1.35 eV, 84% of their mean size (0.40 eV without RPBE)"}, "clean": {"rev-vdW-DF2": 0.41, "r²SCAN+rVV10": 0.43, "optB88-vdW": 0.47, "RPBE": 0.47}}, "top_above_the_free_molecule_eV": {"covered": {"rev-vdW-DF2": -0.49, "r²SCAN+rVV10": -0.65, "optB88-vdW": -0.36, "RPBE": 2.05, "range": "2.70 eV, 304% of their mean size (0.29 eV without RPBE)", "signs": "differ, but only by RPBE's"}, "clean": {"rev-vdW-DF2": -1.65, "r²SCAN+rVV10": -1.91, "optB88-vdW": -1.47, "RPBE": 0.51}}, "top_above_the_products_eV": {"covered": {"rev-vdW-DF2": 2.66, "r²SCAN+rVV10": 3.0, "optB88-vdW": 2.67, "RPBE": 1.82, "range": "1.18 eV, 47% of their mean size (0.34 eV without RPBE)"}, "clean": {"rev-vdW-DF2": 3.98, "r²SCAN+rVV10": 4.38, "optB88-vdW": 3.69, "RPBE": 2.54}}, "reaction_energy_eV": {"covered": {"rev-vdW-DF2": -1.52, "r²SCAN+rVV10": -1.78, "optB88-vdW": -1.13, "RPBE": 0.67, "range": "2.45 eV, 192% of their mean size (0.65 eV without RPBE)", "signs": "differ, but only by RPBE's"}, "clean": {"rev-vdW-DF2": -3.57, "r²SCAN+rVV10": -3.96, "optB88-vdW": -3.22, "RPBE": -2.07}}, "rise_of_the_top_from_the_clean_face_eV": {"rev-vdW-DF2": 1.16, "r²SCAN+rVV10": 1.27, "optB88-vdW": 1.11, "RPBE": 1.55, "range": "0.44 eV, 35% of their mean size (0.16 eV without RPBE)", "signs": "agree"}, "rates": {"about": "By transition-state theory, at kT/h over the highest in free energy of the top and the two sides, with no tunnelling, diffusion or count of equivalent paths. Where two fragments meet, a constant is per site, and is to be multiplied by both coverages. The adsorbate's atoms vibrate harmonically on a rigid slab, with imaginary modes and those under 50 cm⁻¹ raised to that, which understates the entropy of what is loosely bound. They leave out the layer's own vibrations and the entropy of its arrangements.", "°C": [200, 300, 400], "forward": {"rev-vdW-DF2_zero_point_change_to_the_top_eV": -0.25, "rev-vdW-DF2_prefactor_over_the_top_at_300_°C_per_s": "1.5e+12", "log10_rate_constant_per_s": {"rev-vdW-DF2": [2.6, 4.4, 5.6], "r²SCAN+rVV10": [1.7, 3.6, 5.0], "optB88-vdW": [-1.6, 0.9, 2.6], "RPBE": [-11.7, -7.5, -4.5], "range": [14.3, 11.9, 10.1], "range_without_RPBE": [4.2, 3.5, 3.0]}}, "backward": {"rev-vdW-DF2_zero_point_change_to_the_top_eV": -0.04, "rev-vdW-DF2_prefactor_over_the_top_at_300_°C_per_s": "8.5e+13", "log10_rate_constant_per_s": {"rev-vdW-DF2": [-14.1, -9.1, -5.7], "r²SCAN+rVV10": [-17.7, -12.1, -8.2], "optB88-vdW": [-14.1, -9.1, -5.7], "RPBE": [-5.0, -1.7, 0.7], "range": [12.7, 10.4, 8.9], "range_without_RPBE": [3.6, 3.0, 2.5]}}, "from_the_gas": {"about": "Of an ideal gas that is trapped at every collision, and then either leaves or takes this step, on 15 sites a nm². It assumes a free way to where the path begins, which may be a ready hole in the layer, so the real chance may be orders of magnitude lower.", "collisions_per_site_and_s_at_10_Pa": [4800.0, 4400.0, 4000.0], "log10_chance_per_collision_if_the_way_in_is_free": {"rev-vdW-DF2": [0.0, -0.2, -0.5], "r²SCAN+rVV10": [0.0, 0.0, -0.1], "optB88-vdW": [-0.3, -0.9, -1.3], "RPBE": [-25.8, -22.1, -19.4], "range": [25.8, 22.1, 19.3], "range_without_RPBE": [0.3, 0.9, 1.2]}}}, "in_rev-vdW-DF2": {"apart": {"Mo(PhMe)2*": "no bond to the slab", "Mo(cyclo[C(CH2)CHCHCHCHCH])(PhMe)*": "Mo to 4 Mo; C to 2 Mo (×2); C to 1 Mo (×5)", "H*": "H to 3 Mo"}, "along_the_path": {"before": {"eV_against_the_top_on_the_structures_mesh": -0.47, "parting_C2–H4_Å": 1.12, "bonded": "C to 1 Mo (×3); C to 2 Mo"}, "top": {"eV_against_the_top_on_the_structures_mesh": 0.0, "parting_C2–H4_Å": 1.52, "bonded": "C to 1 Mo (×5); H to 2 Mo; C to 2 Mo"}, "after": {"eV_against_the_top_on_the_structures_mesh": -0.91, "parting_C2–H4_Å": 2.45, "bonded": "C to 2 Mo (×2); H to 3 Mo; C to 1 Mo (×4)"}}, "at_the_top": {"bonds_to_the_slab_Å": {"C2–Mo(s)": [2.63], "H4–Mo(s)": [1.88, 2.0], "C6–Mo(s)": [2.36], "C7–Mo(s)": [2.54], "C9–Mo(s)": [2.42], "C11–Mo(s)": [2.6, 2.66], "C13–Mo(s)": [2.5]}, "own_bonds_Å": {"Mo1–C6": 2.28, "C2–C6": 1.48, "Mo1–C7": 2.32, "C6–C7": 1.47, "Mo1–C9": 2.25, "C7–C9": 1.46, "Mo1–C11": 2.34, "C9–C11": 1.46, "Mo1–C13": 2.27, "C11–C13": 1.47, "Mo1–C15": 2.26, "C6–C15": 1.46, "C13–C15": 1.45, "Mo1–C21": 2.32, "C17–C21": 1.5, "Mo1–C22": 2.26, "C21–C22": 1.43, "Mo1–C24": 2.29, "C22–C24": 1.43, "Mo1–C26": 2.3, "C24–C26": 1.41, "Mo1–C28": 2.27, "C26–C28": 1.42, "Mo1–C30": 2.29, "C21–C30": 1.42, "C28–C30": 1.43}, "bader_charge_e": -0.38, "bader_charges_e": {"Mo1": 1.08, "C2": -0.15, "C6": -0.21, "C7": -0.27, "C9": -0.27, "C11": -0.23, "C13": -0.24, "C15": -0.24, "C17": 0.04, "C21": -0.08, "C22": -0.13, "C24": -0.1, "C26": -0.1, "C28": -0.12, "C30": -0.12}, "work_function_eV": {"the_layer_alone": 5.62, "with_it": 4.09}, "wavenumbers_cm-1": "1026i 27 39 42 67 83 90 109 126 157 171 193 275 287 304 311 317 335 350 359 382 394 410 434 447 466 510 536 576 601 611 634 725 765 781 790 793 828 830 839 855 865 872 903 906 932 932 957 971 974 992 1009 1037 1043 1063 1091 1115 1126 1143 1185 1205 1245 1280 1289 1316 1342 1347 1365 1366 1377 1382 1390 1426 1434 1440 1452 1479 1499 2939 2961 2969 2996 3027 3043 3053 3076 3078 3079 3086 3089 3093 3095 3099", "to_the_nearest_spectators_Å": ["H16–O(l) 2.20", "H10–O(l) 2.23", "H5–O(l) 2.38"], "structure_Å": "Mo1 0.00 0.00 3.90; C2 -2.60 -1.15 2.17; H3 -2.54 -2.14 2.65; H4 -3.54 -1.77 1.16; H5 -3.35 -0.52 2.66; C6 -1.27 -0.51 2.07; C7 -0.05 -1.32 1.99; H8 -0.16 -2.40 2.18; C9 1.27 -0.72 2.19; H10 2.13 -1.35 2.43; C11 1.40 0.74 2.17; H12 2.34 1.18 2.50; C13 0.19 1.56 2.26; H14 0.28 2.61 2.57; C15 -1.12 0.94 2.18; H16 -2.02 1.55 2.33; C17 -2.93 0.58 5.67; H18 -3.53 -0.22 5.21; H19 -3.13 1.52 5.12; H20 -3.30 0.72 6.70; C21 -1.47 0.24 5.67; C22 -0.48 1.28 5.70; H23 -0.81 2.32 5.68; C24 0.91 0.97 5.76; H25 1.64 1.77 5.80; C26 1.33 -0.38 5.74; H27 2.39 -0.62 5.74; C28 0.36 -1.42 5.63; H29 0.68 -2.46 5.57; C30 -1.03 -1.10 5.63; H31 -1.77 -1.91 5.56; Mo(s) -3.56 -0.44 -0.17; Mo(s) -2.69 -2.99 -0.19; Mo(s) -0.87 -0.46 -0.25; Mo(s) 2.02 -0.49 -0.11; Mo(s) 0.94 1.93 -0.09; O(l) -2.98 3.07 1.07; O(l) 3.71 -1.53 0.88; O(l) -4.79 0.56 1.10"}}, "notes": ["Mo(PhMe)2* is bound differently on the clean face (C to 1 Mo (×3); C to 3 Mo; C to 2 Mo), so the two faces' values are of unlike states.", "Mo(cyclo[C(CH2)CHCHCHCHCH])(PhMe)* is bound differently on the clean face (Mo to 4 Mo; C to 3 Mo; C to 1 Mo (×6); C to 2 Mo (×6)), so the two faces' values are of unlike states.", "Some of the clean face's values are from a cell of another width."], "doubts": ["The barrier to getting through the layer from the gas has no estimate here, and may be what limits this step.", "Some of these results are doubtful; see the notes after them."], "notes_on_the_results": {"doubts": ["Mo(PhMe)2* has no bond to the surface, but a Bader charge of +0.68 e in rev-vdW-DF2. The energy of such a transfer of charge depends on the cell's area, and these functionals tend to overstate it.", "Mo(cyclo[C(CH2)CHCHCHCHCH])(PhMe)* on the clean face has a ring that lies on the slab, and holds its Mo by only one carbon, so it's well on the way to splitting."]}, "run_times": ["a search for a fragment's layers with the learned potential PET-MAD (137 atoms): 3,365 s on 16 vCPUs (AMD EPYC).", "anneals by molecular dynamics, and relaxations with a learned potential, and not DFT (116 atoms): 121 s on one shared H100.", "relaxations with a learned potential, and not DFT (116 atoms): 2 s on one shared H100.", "rev-vdW-DF2 relaxation of a slab in our DFT code, 5 runs (116 atoms): 97 to 275 s each on 16 vCPUs (AMD EPYC).", "rev-vdW-DF2 single point on a slab in our DFT code, with a search for lower electronic states, 2 runs (116 atoms): 69 to 389 s each on 16 vCPUs (AMD EPYC).", "a search for a fragment's poses with the learned potential PET-MAD (131 atoms): 1,387 s on 16 vCPUs (AMD EPYC).", "a search for a step's saddles with the learned potential PET-MAD, 2 runs (131 to 147 atoms): 1,901 to 4,287 s each on 16 vCPUs (AMD EPYC, Intel Xeon).", "a search for a fragment's poses among spectators with the learned potential PET-MAD (147 atoms): 505 s on 16 vCPUs (Intel Xeon).", "rev-vdW-DF2 search for a saddle and its ends in our DFT code, with the learned potential PET-MAD choosing the steps (147 atoms): 4,765 s on 16 vCPUs (AMD EPYC).", "a run of our DFT code that needed more memory, 2 runs (116 to 147 atoms): 295 to 391 s each on 16 vCPUs (AMD EPYC, Intel Xeon).", "rev-vdW-DF2 single point on a slab in our DFT code, with a search for lower electronic states, 2 runs (116 to 147 atoms): 346 to 430 s each on 32 vCPUs (AMD EPYC, Intel Xeon).", "r²SCAN+rVV10 single point on a slab in our DFT code, with a search for lower electronic states, 2 runs (116 to 147 atoms): 479 to 811 s each on 16 vCPUs (AMD EPYC, Intel Xeon).", "optB88-vdW single point on a slab in our DFT code, with a search for lower electronic states, 2 runs (116 to 147 atoms): 127 to 174 s each on 16 vCPUs (AMD EPYC).", "RPBE single point on a slab in our DFT code, with a search for lower electronic states, 2 runs (116 to 147 atoms): 114 to 246 s each on 16 vCPUs (AMD EPYC).", "rev-vdW-DF2 force constants of an adsorbate by finite differences in our DFT code, 6 runs (147 atoms): 1,156 to 3,276 s each on 16 vCPUs (AMD EPYC, Intel Xeon)."]}